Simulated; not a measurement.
{"formula": "BaCuSF", "space_group": "P4/nmm", "property": "point defect", "of": {"defect": "Ba on Cu's site"}, "method": {"name": "DD-RSH-CAM supercell at one k-point, with the atoms held where r²SCAN left them after a search in PBEsol, and corrected for its size", "program": "VASP 6.6.1, with our DFT code for the band gap and the permittivities, and pydefect 0.10.1 for the correction", "known_error": "This sort of defect wasn't checked systematically, but donors' levels deeper than 0.1 eV were 0.4 eV from measured ones on average, and anion vacancies' 0.2 eV."}, "notes": ["Charges from +1 to −3 were calculated, in a supercell of 64 atoms whose images lie 11.6 Å apart. There, at one mean-value k-point, away from Γ, VASP relaxed 20 defect structures with PBEsol, and then, with r²SCAN, the best at each charge that the defect held. A relaxation stops, often at its first step in the second functional, once it is predicted to gain under 4 meV more in the first or 8 meV in the second, and that gain is counted. One that runs out of steps may have up to 50 meV left. The size correction (after Kumagai and Oba) uses a static permittivity of 12.2 to 14.0 by axis.", "This Ba has its usual valence at a charge of +1, so at −3 the last electrons may be trapped on the host's atoms beside it. Only the nearest neighbours are listed, so longer bonds may be left out.", "The remaining notes are on the crystal's structure and ground state.", "r²SCAN puts Cu's and Ag's filled d levels too high, so such a compound's gap is typically 0.6 to 1.1 eV too narrow, and can close."], "caution": "Some of these results are doubtful; see the notes after them.", "structure": {"origin_choice": 2, "cell": {"a": 4.092, "c": 9.071}, "sites": [["Ba", "2c", 0.25, 0.25, 0.3209], ["Cu", "2a", 0.75, 0.25, 0], ["S", "2c", 0.25, 0.25, 0.8568], ["F", "2b", 0.75, 0.25, 0.5]], "relaxed_in": "r²SCAN", "starting_structure": "a calculated one from the Materials Project"}, "values": {"host_band_gap_eV": 3.75, "stable_charges": [1, 0, -1, -3], "further_charges_may_be_stable": true, "transition_levels": [{"charges": "+1/0", "above_valence_band_eV": 3.06, "below_conduction_band_eV": 0.69}, {"charges": "0/-1", "above_valence_band_eV": 3.32, "below_conduction_band_eV": 0.43}, {"charges": "-1/-3", "above_valence_band_eV": 3.68, "below_conduction_band_eV": 0.07}]}, "ground_state": {"method": "r²SCAN", "program": "our DFT code", "energy_above_hull_meV_per_atom": 0, "magnetic_order": "none"}, "notes_on_the_results": {"notes": ["VASP then ran DD-RSH-CAM on six of the defect's structures and on the perfect cell, with the atoms held. Those are the states that were stable in r²SCAN or might become so, and the hybrid hasn't tested any other charge. The valence-band top is the perfect cell's highest level, moved by r²SCAN's step from its k-point to the true top, and the gap of 3.7 eV is DD-RSH-CAM's by our DFT code. DD-RSH-CAM's share of exact exchange falls from 100% at short range to 20% at long range, which is the inverse of the crystal's electronic permittivity, and is half way between at 0.4 Å. In our tests DD-RSH-CAM gives Cu₂O its measured gap, but makes those of CuCl, CuBr and CuI 0.5 to 0.8 eV too wide.", "As the Fermi level rises through the gap, the defect's charge goes from +1 to 0, then −1, then −3. (+1/0) lies 3.06 eV above the valence-band top and 0.69 eV below the conduction-band bottom. (0/−1) lies 3.32 eV above the valence-band top and 0.43 eV below the conduction-band bottom. (−1/−3) lies 3.68 eV above the valence-band top and 0.07 eV below the conduction-band bottom. It takes more than one electron at once, but there the charge −2 lies 0.00 eV higher, so near that a negative U isn't shown.", "Counting from the valence-band top, the study from r²SCAN's energies, in HSE06's gap of 2.8 eV, has (+1/0) at 2.13 eV; (0/−1) unsettled at 2.53 eV. That puts (+1/0) 0.63 eV below HSE06's conduction-band bottom. That study's energy at a charge of 0 isn't plain r²SCAN's, whose self-interaction tends to spread a carrier. The trapped electron's energy is taken from its orbital, as calculated in the same structure without that carrier. Not all of that study's levels are settled.", "At a charge of +1, it has 4 S at 2.78 to 2.86 Å and 4 Cu at 3.24 to 3.27 Å, where Cu had 4 S at 2.42 Å and 4 Cu at 2.89 Å, and lies 0.3 Å off the site, and 2 Cu atoms have moved 0.7 to 0.8 Å away from the defect's site. At a charge of 0, with one unpaired electron and 52% of the atoms' spin on one Cu and one Ba, it has 4 S at 2.83 to 2.88 Å and 4 Cu at 3.13 to 3.30 Å, where Cu had 4 S at 2.42 Å and 4 Cu at 2.89 Å, and lies 0.4 Å off the site, and one S atom has moved 0.8 Å away from the defect's site. At a charge of −1, it has 4 S at 2.85 to 2.91 Å and 5 Cu at 3.10 to 3.40 Å, where Cu had 4 S at 2.42 Å and 4 Cu at 2.89 Å, and lies 0.3 Å off the site, and one S atom has moved 0.9 Å away from the defect's site. At a charge of −3, it has 4 S at 2.93 Å, 6 Cu at 2.93 to 3.36 Å and 1 Ba at 3.50 Å, where Cu had 4 S at 2.42 Å, 4 Cu at 2.89 Å and 1 Ba at 3.56 Å, and lies 0.3 Å off the site, and 2 S atoms have moved 0.8 to 1.1 Å off their sites.", "With self-interaction taken out, the study in r²SCAN traps an electron 0.63 eV from the conduction-band bottom, at a charge of 0. Methods can differ by half an eV or more on such a carrier, even on one structure.", "That near the conduction-band bottom, and at so high a charge, (−1/−3) may not lie in the gap at all, given the error of the correction for the cell's size."]}, "run_times": {"this_property": ["Our DFT code, r²SCAN DFPT permittivity and Born charges with their ground state (8 atoms, 100 k-points, further k-points of its own for the field's response): 39 s on 4 vCPUs (AMD EPYC).", "Our DFT code, RPA@r²SCAN dielectric matrix at one q-point with its ground state (8 atoms, 4 k-points, 634 empty bands, 150 eV screening cutoff): 11 s on 16 vCPUs (Intel Xeon).", "Our DFT code, DD-RSH-CAM single point (8 atoms, 64 k-points): 23 s on 16 vCPUs (AMD EPYC).", "Our DFT code, r²SCAN single point (8 atoms, 64 k-points): 16 s on 4 vCPUs (AMD EPYC 7R43).", "Our DFT code, HSE06 single point (8 atoms, 64 k-points): 10 s on 16 vCPUs (AMD EPYC).", "Our DFT code, r²SCAN single point with band energies (8 atoms, 128 k-points, bands at 4 k-points): 4 s on 4 vCPUs (AMD EPYC 9R45).", "Our DFT code, r²SCAN DFPT Γ-point phonons, permittivity and Born charges with their ground state (8 atoms, 100 k-points, further k-points of its own for the field's response): 63 s on 4 vCPUs (Intel Xeon 6975P-C).", "pydefect, finite-size charge corrections, 29 runs: 2 to 4 s each on 4 vCPUs (AMD EPYC), summing to 73 s.", "Its runs, timed or not, include those on the perfect crystal, and the semilocal search for the defect's structures."]}}